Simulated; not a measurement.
{"formula": "SrCdTc2O8", "space_group": "I-4", "property": "band gap", "method": {"name": "HSE06, without phonons or spin–orbit coupling", "program": "dft", "known_error": "In our one test on a magnet of a 4d or 5d metal HSE06's gap was about 2 eV wider than the measured one, and in 44 magnetic insulators of 3d metals it missed by 0.7 eV on average."}, "notes": ["The least direct gap is taken within one spin.", "An atomic sphere holds only a third to three quarters of a 4d or 5d ion's spin.", "Coordinates of k are in the reciprocal axes of the conventional cell.", "The remaining notes are on the crystal's structure and ground state.", "r²SCAN can choose the wrong magnetic order, or give one to a crystal that really has none."], "caution": "Some of these results are doubtful; see the notes after them.", "values": {"band_gap_eV": 1.38, "gap_type": "indirect", "valence_top_at": "zone-boundary point k = (0.5, 0, 0.5)", "conduction_bottom_at": "zone-boundary point k = (0, 0, 1)", "least_direct_gap_eV": 1.64, "least_direct_gap_at": "zone-boundary point k = (0, 0, 1)", "sizes_of_the_largest_moments_within_atomic_spheres_μB": {"Tc": 0.42}}, "structure": {"cell": {"a": 5.274, "c": 11.66}, "sites": [["Sr", "2a", 0, 0, 0], ["Cd", "2c", 0, 0.5, 0.25], ["Tc", "2b", 0, 0, 0.5], ["Tc", "2d", 0, 0.5, 0.75], ["O", "8g", 0.1385, 0.25, 0.4202], ["O", "8g", 0.1609, 0.7403, 0.8269]], "relaxed_in": "r²SCAN", "starting_structure": "a calculated one from the Alexandria database"}, "ground_state": {"method": "r²SCAN", "program": "dft", "energy_above_hull_meV_per_atom": 39, "band_gap_eV": 0.11, "magnetic_order": "ferrimagnetic"}, "notes_on_the_results": {"notes": ["Both edges belong to the spin of the positive moments.", "HSE06 can hold up moments and open a false gap in a compound of a 4d or 5d metal that is really a metal, as many ruthenates and molybdates are.", "The remaining notes are on the crystal's structure and ground state.", "Its opposed Tc moments are equal, as in an antiferromagnet, and it counts as ferrimagnetic only because no symmetry relates their sites."]}, "run_times": {"this_property": ["HSE06 single point with band energies, 2 runs (12 atoms, 4×4×4 k-mesh, spin-polarised): 57 s (bands at 3 k-points) and 65 s (bands at 2 k-points) on 16 vCPUs (Intel Xeon)."]}}